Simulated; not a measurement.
{"title": "Later ligand exchange, on amorphous SiO₂ with 4.1 OH per nm²: first Mn(EtCp)₂ binds at O–H and loses EtCp as EtCpH; and in this step the grafted group loses EtCp as EtCpH to another O–H", "sort": "later ligand exchange", "process": "Steps of this sort occur in a precursor's half-cycle of atomic layer deposition. These molecules and this surface are one of many combinations that were calculated for comparison, and need not be a working process.", "equation": "O–H* + O–Mn(EtCp)* → (O)₂Mn* + EtCpH", "notation": "A star marks what is bound to the surface. The atoms before a grafted atom count the surface's hydrogens that its ligands have taken, and it may be bonded to more. EtCp is ethylcyclopentadienyl.", "surface": "amorphous SiO₂ with 4.1 OH per nm², carrying the product of O–H* + Mn(EtCp)₂ → O–Mn(EtCp)* + EtCpH. Its Mn atom is bonded to one O and one OH of the face's own", "molecules": ["Mn(EtCp)₂, bis(ethylcyclopentadienyl)manganese", "EtCpH, 1-ethylcyclopentadiene"], "series": [{"series": "on amorphous SiO₂ with 4.1 OH per nm²: first M(EtCp)₂ binds at O–H and loses EtCp as EtCpH; and in this step the grafted group loses EtCp as EtCpH to another O–H", "what_changes": "the central atom M", "here": "Mn"}, {"series": "on amorphous SiO₂ with 4.1 OH per nm²: first MnL₂ binds at O–H and loses L as HL; and in this step the grafted group loses L as HL to another O–H", "what_changes": "the ligand L", "here": "EtCp"}], "method": {"slab": "The slab was cut from a glass that the learned potential PET-MAD-S 1.6 quenched from the melt, and that r²SCAN+rVV10 relaxed to zero stress. Its lower part is held, and the cut bonds there are capped with H or OH. That potential chose which silanols to condense, and annealed the top, and r²SCAN+rVV10 then chose among several forms. This is one patch of 1.5 nm² of one glass, whose sites differ from each other and from other patches'. It has strained small rings, and hollows about 5 Å deep. The first exchange was kept to silanols with another Si's within 3.2 Å, so that a second is in reach. For this record DFT relaxed all but the 34 held atoms of the slab's 117 (MnSi₂₉C₇H₂₀O₆₀), in a periodic cell of 12.05 by 12.04 Å at 91° (1.45 nm²) that is 27.5 Å high.", "dft": "Plane-wave PAW DFT in our DFT code, with a cutoff of 540 eV (around which the plane waves fade out), the Γ point alone, Gaussian smearing of 0.01 eV and a dipole correction. Each gas is one molecule in a box, at the same cutoff. Structures were converged on r²SCAN+rVV10's own forces, to 0.03 eV/Å unless a doubt says otherwise, by our optimiser, in which a learned potential only chooses the next point. Each energy is then a single point with a search for lower electronic states, magnetic ones included. The values in HSE06-D3(BJ), rev-vdW-DF2, RPBE and ωB97M-V are such single points on r²SCAN+rVV10's structures, and not those methods' own minima or saddles. RPBE has no dispersion term, so can put a state that dispersion binds, as it does a large adsorbed molecule, far too high.", "search": "Paths were searched with the potential PET-MAD (PET-MAD-S 1.6, learned from r²SCAN without spin), with D3(BJ) added. From 6 choices of reacting atoms it relaxed 216 poses with the bonds half made, tried to climb from 32 of them to saddles, and drove the bonds from 20 other starts, and found 41 paths, repeats included. The choices were of these sorts: at an OH bonded to one Mn and one Si, with that group's own hydrogen; at an OH bonded to one Si, with that group's own hydrogen; at an OH bonded to one Mn and one Si, with the proton of a neighbour, an OH bonded to one Si. A second learned potential made 187 further searches for saddles. The path that is given began as the second potential's proposal. 9 of the lowest paths were then tried in DFT. The record gives one that runs downhill from the gas if there is one, and otherwise the lowest, preferring those without side reactions. Each saddle has a negative curvature in DFT, and was followed down on both sides. A lower path, or another reaction altogether, may exist.", "zero_point_terms": "They are harmonic, from the vibrations of 20 atoms at and around the reacting bonds, with all the others held. Each is for r²SCAN+rVV10's own states, and needn't suit a method whose value is between others."}, "known_errors": ["This sort of step missed our check against measurements. Against 4 measured apparent activation energies, of silanes with silica's OH and of water with Al–CH₃, with zero-point terms added, r²SCAN+rVV10 was off by 0.27 eV on average (31% of their mean size), and too low in 2. On the same structures the error was 0.26 eV (30%) in HSE06-D3(BJ), 0.28 eV (33%) in rev-vdW-DF2, 0.48 eV (56%) in RPBE. Of 5 differences over 0.3 eV between those cases, r²SCAN+rVV10 had the right sign in 3, and was off by 0.45 eV (55%) on average. One reference was measured in supercritical CO₂, and one is our slope through two measured rates. No barrier of a metal precursor, or on a nitride, was checked. As a rough test of energies, one molecule's ligand exchanges in r²SCAN+rVV10 released this share of a whole cycle's measured heat, which includes the film's condensation: 72% for Al₂O₃.", "In 97 random steps of this kind, searched with one potential, a second search with twice the tries found a path more than 0.1 eV lower, or one with no barrier, in 16, where barriers averaged 0.9 eV. Three slower ones hadn't ended, and neither search can find a mechanism that wasn't among its routes.", "On our structures, mostly of non-metals, VASP's single points repeated 133 of r²SCAN+rVV10's barriers to 0.008 eV on average (1% of their mean size), and 159 reaction energies to 0.012 eV (1%). A finer k-mesh moved such values by under 0.01 eV on average (under 1%), and by 0.17 eV at most.", "Energies are electronic ones, extrapolated to no smearing, with no zero-point, thermal or entropy terms and no spin–orbit coupling. They hold for this slab and coverage, and the slab's size wasn't varied for this case."], "reacting_bonds": {"site_and_mechanism": "at an OH bonded to one Mn and one Si, with that group's own hydrogen", "bonds_to_form": ["H98–C102"], "bonds_to_break": ["O96–H98"], "bonds_free_to_break_or_stay": ["Mn101–C102", "Mn101–C103", "Mn101–C106", "Mn101–C107", "Mn101–C108"]}, "outcome": "One saddle was found on the path. The path's largest rise is from the surface before the step to the products apart.", "values": [{"quantity": "barrier", "definition": "The energy of the saddle less that of the surface before the step. The path itself starts 0.33 eV above the latter, and no barrier between those two was calculated.", "eV": {"r²SCAN+rVV10": 0.7, "HSE06-D3(BJ)": 0.78, "rev-vdW-DF2": 0.6, "RPBE": 0.36, "ωB97M-V": 0.92}, "agreement": "The slab's 4 methods with dispersion span 0.32 eV, or 46% of r²SCAN+rVV10's value.", "zero_point_term_to_add_eV": {"r²SCAN+rVV10": -0.15}}, {"quantity": "reverse barrier", "definition": "The energy of the saddle less that of the path's end.", "eV": {"r²SCAN+rVV10": 0.64, "HSE06-D3(BJ)": 0.6, "rev-vdW-DF2": 0.63, "RPBE": 0.41, "ωB97M-V": 0.8}, "agreement": "The slab's 4 methods with dispersion span 0.20 eV, or 31% of r²SCAN+rVV10's value.", "zero_point_term_to_add_eV": {"r²SCAN+rVV10": -0.16}}, {"quantity": "largest rise", "definition": "Each method's own largest rise from one state to a later one, between the reactants and the products, among the states that it calculated. In r²SCAN+rVV10 it's from the surface before the step to the products apart.", "eV": null, "withheld_because": ["It ends at this path's own product, which lies well above the lowest."]}, {"quantity": "reaction energy", "definition": "The energy of the products apart less that of the surface before the step. It's negative where the step releases energy. The surface after was relaxed from this path's end, and may not be in its lowest form.", "eV": {"r²SCAN+rVV10": 1.39, "HSE06-D3(BJ)": 1.47, "rev-vdW-DF2": 1.15, "RPBE": 0.02, "ωB97M-V": 1.52}, "agreement": "The slab's 4 methods with dispersion agree on the sign, and span 0.37 eV, or 27% of r²SCAN+rVV10's value.", "zero_point_term_to_add_eV": {"r²SCAN+rVV10": -0.04}}, {"quantity": "reaction energy to the lowest product found", "definition": "The same equation's energy, to the lowest product found, which DFT relaxed from a like state that this or another case had reached on the same face. This case's series take this value. In it O96 is bonded to H100, Si72 and Mn101; Mn101 is bonded to O99, O97 and O96.", "eV": {"r²SCAN+rVV10": 0.9, "HSE06-D3(BJ)": 1.0, "rev-vdW-DF2": 0.8, "RPBE": -0.1, "ωB97M-V": 0.96}, "agreement": "The slab's 4 methods with dispersion agree on the sign, and span 0.20 eV, or 22% of r²SCAN+rVV10's value. RPBE, without dispersion, has the opposite sign to r²SCAN+rVV10."}, {"quantity": "reaction energy before anything leaves", "definition": "The energy of the path's end less that of the surface before the step.", "eV": {"r²SCAN+rVV10": 0.06, "HSE06-D3(BJ)": 0.18, "rev-vdW-DF2": -0.03, "RPBE": -0.06, "ωB97M-V": 0.12}, "agreement": "The slab's 4 methods with dispersion lie on both sides of zero, and span 0.21 eV. RPBE, without dispersion, has the opposite sign to r²SCAN+rVV10.", "zero_point_term_to_add_eV": {"r²SCAN+rVV10": 0.01}}, {"quantity": "desorption energy of what leaves", "definition": "The energy of the products apart less that of the path's end. It includes the surface's relaxation afterwards, and no barrier to it was searched for.", "eV": {"r²SCAN+rVV10": 1.33, "HSE06-D3(BJ)": 1.29, "rev-vdW-DF2": 1.18, "RPBE": 0.07, "ωB97M-V": 1.4}, "agreement": "The slab's 4 methods with dispersion agree on the sign, and span 0.22 eV, or 17% of r²SCAN+rVV10's value. RPBE, without dispersion, has the same sign as r²SCAN+rVV10.", "zero_point_term_to_add_eV": {"r²SCAN+rVV10": -0.05}}], "rate_constants": {"about": "log₁₀ of rates in s⁻¹ over one saddle at one site, by harmonic transition-state theory. Each takes its method's energies, and r²SCAN+rVV10's quantum vibrations of the atoms that the zero-point terms cover, with those under 50 cm⁻¹ raised to that. The spread is that of the methods with dispersion. It isn't the whole error, since tunnelling, other paths, anharmonic motion and the other atoms' entropy are left out. None is given where a barrier is too low for the theory, or from a molecule that the method binds by under 3kT. They haven't been checked against measurements, and aren't rates of growth or etching.", "tables": [{"of": "From the surface before the step over the saddle. The products lie above this saddle, so the whole step can be far slower.", "rates": [{"celsius": 100, "log10_per_second": {"r²SCAN+rVV10": 5.5, "HSE06-D3(BJ)": 4.5, "rev-vdW-DF2": 6.9, "RPBE": 10.2, "ωB97M-V": 2.5}, "spread_in_decades": 4.4}, {"celsius": 200, "log10_per_second": {"r²SCAN+rVV10": 7.1, "HSE06-D3(BJ)": 6.3, "rev-vdW-DF2": 8.2, "RPBE": 10.8, "ωB97M-V": 4.8}, "spread_in_decades": 3.4}, {"celsius": 300, "log10_per_second": {"r²SCAN+rVV10": 8.2, "HSE06-D3(BJ)": 7.5, "rev-vdW-DF2": 9.1, "RPBE": 11.2, "ωB97M-V": 6.2}, "spread_in_decades": 2.9}, {"celsius": 400, "log10_per_second": {"r²SCAN+rVV10": 8.9, "HSE06-D3(BJ)": 8.4, "rev-vdW-DF2": 9.7, "RPBE": 11.5, "ωB97M-V": 7.3}, "spread_in_decades": 2.4}]}, {"of": "Backwards from the path's end over the saddle. The molecule can desorb instead, so this doesn't rank gases by how readily they react.", "rates": [{"celsius": 100, "log10_per_second": {"r²SCAN+rVV10": 6.2, "HSE06-D3(BJ)": 6.8, "rev-vdW-DF2": 6.3, "RPBE": null, "ωB97M-V": 4.1}, "spread_in_decades": 2.7}, {"celsius": 200, "log10_per_second": {"r²SCAN+rVV10": 7.7, "HSE06-D3(BJ)": 8.2, "rev-vdW-DF2": 7.8, "RPBE": null, "ωB97M-V": 6.0}, "spread_in_decades": 2.2}, {"celsius": 300, "log10_per_second": {"r²SCAN+rVV10": 8.6, "HSE06-D3(BJ)": 9.0, "rev-vdW-DF2": 8.7, "RPBE": null, "ωB97M-V": 7.2}, "spread_in_decades": 1.8}, {"celsius": 400, "log10_per_second": {"r²SCAN+rVV10": 9.3, "HSE06-D3(BJ)": 9.6, "rev-vdW-DF2": 9.4, "RPBE": null, "ωB97M-V": 8.1}, "spread_in_decades": 1.5}]}]}, "states": {"about": "All of these are r²SCAN+rVV10's, unless a key names another method. An atom's number is its place in the cell, and a bonded neighbour is any atom within about 1.3 times the sum of the covalent radii, which at a saddle can be a mere contact. Energies count from the surface before the step, with any arriving gas far away. An imaginary wavenumber is from DFT's curvature along a direction that the optimiser's model gave, so its size is a lower limit. Atoms' moments are Hirshfeld's. A slab's gap and edges are those of the whole thin slab at its k-points, surface states and underside included, so they aren't the material's own. Where a molecule has no bound empty level, its LUMO is a state of its box. The dipole is the whole cell's, and is positive where its positive end is on top.", "in_order": [{"state": "the surface before the step", "is": "a minimum", "energy_eV": 0.0, "lengths_Å": {"H98–C102": 4.21, "O96–H98": 0.97, "Mn101–C102": 2.4, "Mn101–C103": 2.41, "Mn101–C106": 2.32, "Mn101–C107": 2.28, "Mn101–C108": 2.35}, "bonded_neighbours_Å": {"O96": "H98 0.97, Si72 1.63, Mn101 2.22", "H98": "O96 0.97", "Mn101": "O97 1.96, O96 2.22, C107 2.28, C106 2.32, C108 2.35, C102 2.40, C103 2.41", "C102": "H109 1.08, C108 1.42, C103 1.42, Mn101 2.40", "C103": "C106 1.42, C102 1.42, C104 1.50, Mn101 2.41", "C106": "H115 1.08, C103 1.42, C107 1.43, Mn101 2.32", "C107": "H116 1.08, C108 1.42, C106 1.43, Mn101 2.28", "C108": "H117 1.08, C102 1.42, C107 1.42, Mn101 2.35"}, "bader_charges_e": {"O96": -1.48, "H98": 0.64, "Mn101": 1.37, "C102": -0.16, "C103": -0.13, "C106": -0.19, "C107": -0.19, "C108": -0.15}, "moments_muB": {"cell": 5.0, "Mn101": 4.53}, "gap_eV": {"r²SCAN+rVV10": 2.33, "HSE06-D3(BJ)": 3.61}, "band_edges_from_the_vacuum_eV": {"r²SCAN+rVV10": {"highest_filled": -4.44, "lowest_empty": -2.11}, "HSE06-D3(BJ)": {"highest_filled": -5.15, "lowest_empty": -1.53}}, "dipole_e_Å": -0.29}, {"state": "the path's start", "is": "a minimum", "energy_eV": 0.33, "lengths_Å": {"H98–C102": 2.56, "O96–H98": 0.96, "Mn101–C102": 2.4, "Mn101–C103": 2.41, "Mn101–C106": 2.36, "Mn101–C107": 2.33, "Mn101–C108": 2.35}}, {"state": "the saddle", "is": "a saddle", "energy_eV": 0.7, "lengths_Å": {"H98–C102": 1.36, "O96–H98": 1.28, "Mn101–C102": 3.01, "Mn101–C103": 2.67, "Mn101–C106": 2.25, "Mn101–C107": 2.46, "Mn101–C108": 2.95}, "angles_deg": {"O96–H98–C102": 161, "Mn101–C102–H98": 50}, "imaginary_wavenumber_per_cm": 1056, "bonded_neighbours_Å": {"O96": "Si72 1.61, Mn101 1.99", "H98": "C102 1.36", "Mn101": "O97 1.88, O96 1.99, C106 2.25, C107 2.46", "C102": "H109 1.09, H98 1.36, C108 1.44, C103 1.45", "C103": "C106 1.40, C102 1.45, C104 1.49", "C106": "H115 1.08, C103 1.40, C107 1.45, Mn101 2.25", "C107": "H116 1.08, C108 1.38, C106 1.45, Mn101 2.46", "C108": "H117 1.08, C107 1.38, C102 1.44"}, "bader_charges_e": {"O96": -1.5, "H98": 0.45, "Mn101": 1.43, "C102": -0.2, "C103": -0.06, "C106": -0.23, "C107": -0.16, "C108": -0.05}, "moments_muB": {"cell": 5.0, "Mn101": 4.54, "O97": 0.12}, "gap_eV": {"r²SCAN+rVV10": 3.1, "HSE06-D3(BJ)": 4.42}, "dipole_e_Å": 0.02}, {"state": "the path's end", "is": "a minimum", "energy_eV": 0.06, "lengths_Å": {"H98–C102": 1.1, "O96–H98": 2.53, "Mn101–C102": 2.9, "Mn101–C103": 2.52, "Mn101–C106": 2.31, "Mn101–C107": 2.49, "Mn101–C108": 2.79}, "bonded_neighbours_Å": {"O96": "Si72 1.59, Mn101 1.87", "H98": "C102 1.10", "Mn101": "O96 1.87, O97 1.89, C106 2.31", "C102": "H98 1.10, H109 1.10, C108 1.50, C103 1.50", "C103": "C106 1.37, C104 1.49, C102 1.50", "C106": "H115 1.08, C103 1.37, C107 1.47, Mn101 2.31", "C107": "H116 1.08, C108 1.36, C106 1.47", "C108": "H117 1.08, C107 1.36, C102 1.50"}, "bader_charges_e": {"O96": -1.54, "H98": 0.08, "Mn101": 1.45, "C102": -0.01, "C103": -0.08, "C106": -0.15, "C107": -0.11, "C108": -0.07}, "moments_muB": {"cell": 5.0, "Mn101": 4.43, "O96": 0.12, "O97": 0.12}, "gap_eV": {"r²SCAN+rVV10": 2.51, "HSE06-D3(BJ)": 3.81}, "dipole_e_Å": 0.32}, {"state": "the surface after the step", "is": "a minimum", "bonded_neighbours_Å": {"O96": "Si72 1.60, Mn101 1.82", "Mn101": "O96 1.82, O97 1.84"}, "bader_charges_e": {"O96": -1.5, "Mn101": 1.43}, "moments_muB": {"cell": 5.0, "Mn101": 4.69, "O96": 0.12, "O97": 0.11}, "gap_eV": {"r²SCAN+rVV10": 3.7, "HSE06-D3(BJ)": 5.06}, "band_edges_from_the_vacuum_eV": {"r²SCAN+rVV10": {"highest_filled": -6.7, "lowest_empty": -3.0}, "HSE06-D3(BJ)": {"highest_filled": -7.77, "lowest_empty": -2.71}}, "dipole_e_Å": -0.12}, {"state": "the leaving gas", "is": "a molecule of C₇H₁₀", "lengths_Å": {"H98–C102": 1.1}, "bonded_neighbours_Å": {"H98": "C102 1.10", "C102": "H98 1.10, H109 1.10, C108 1.50, C103 1.50", "C103": "C106 1.35, C104 1.49, C102 1.50", "C106": "H115 1.08, C103 1.35, C107 1.46", "C107": "H116 1.08, C108 1.35, C106 1.46", "C108": "H117 1.08, C107 1.35, C102 1.50"}, "bader_charges_e": {"H98": 0.02, "C102": 0.01, "C103": -0.04, "C106": -0.05, "C107": -0.04, "C108": -0.05}, "homo_lumo_gap_eV": {"r²SCAN+rVV10": 3.97, "HSE06-D3(BJ)": 4.78}}]}, "structures": {"about": "Positions in Å of the reacting groups and the atoms that hold them, with the vacuum along +z. The slab is periodic in its plane, so two bonded atoms may be printed a cell apart. The minima and saddles are r²SCAN+rVV10's.", "the path's start": "Si72 8.44 6.69 14.66; O96 7.30 6.15 15.74; O97 7.53 2.96 16.09; H98 6.73 6.84 16.09; Mn101 6.67 4.39 16.98; C102 4.98 5.93 17.73; C103 4.33 4.68 17.50; C104 3.26 4.41 16.49; C105 3.66 3.40 15.42; C106 4.90 3.75 18.40; C107 5.89 4.40 19.17; C108 5.95 5.76 18.75; H109 4.72 6.86 17.23; H110 2.96 5.35 16.02; H111 2.36 4.05 17.01; H112 3.97 2.45 15.86; H113 2.83 3.20 14.73; H114 4.50 3.77 14.82; H115 4.63 2.70 18.48; H116 6.49 3.96 19.96; H117 6.58 6.53 19.17", "the saddle": "Si72 8.44 6.68 14.67; O96 7.31 6.18 15.70; O97 7.46 2.86 16.16; H98 6.56 6.88 16.46; Mn101 6.88 4.55 16.75; C102 5.70 7.23 17.45; C103 4.79 6.12 17.24; C104 3.76 6.04 16.16; C105 4.01 4.86 15.21; C106 5.17 5.09 18.10; C107 6.28 5.55 18.91; C108 6.55 6.86 18.55; H109 5.46 8.25 17.17; H110 3.76 6.97 15.59; H111 2.76 5.94 16.60; H112 4.03 3.92 15.76; H113 3.23 4.78 14.46; H114 4.96 4.98 14.69; H115 4.64 4.15 18.23; H116 6.75 4.99 19.71; H117 7.34 7.47 18.96", "the path's end": "Si72 8.42 6.69 14.71; O96 7.31 6.25 15.76; O97 7.52 2.85 16.15; H98 5.30 7.06 17.06; Mn101 6.82 4.58 16.47; C102 4.70 6.26 17.51; C103 4.37 5.16 16.55; C104 3.82 5.39 15.19; C105 4.55 4.58 14.11; C106 4.70 3.96 17.13; C107 5.33 4.22 18.43; C108 5.38 5.56 18.65; H109 3.77 6.74 17.85; H110 3.88 6.45 14.95; H111 2.75 5.14 15.18; H112 4.45 3.51 14.28; H113 4.16 4.80 13.12; H114 5.62 4.83 14.10; H115 4.53 2.98 16.72; H116 5.70 3.45 19.09; H117 5.78 6.05 19.52"}, "run_times": ["search for the lowest product with the learned potential PET-MAD and D3(BJ), 2 runs (117 to 134 atoms): 465 to 628 s each on 16 vCPUs (AMD EPYC, Intel Xeon).", "first guesses at the step's saddles with the learned potential PET-MAD and D3(BJ), 2 runs (117 to 134 atoms): 796 to 944 s each on 16 vCPUs (AMD EPYC).", "relaxations with a learned potential, and not DFT, 2 runs (100 to 117 atoms): 11 to 67 s each on one shared H100.", "checks of the proposed structures with the learned potential PET-MAD and D3(BJ), 3 runs (117 to 134 atoms): 141 to 376 s each on 8 vCPUs (AMD EPYC).", "r²SCAN+rVV10 relaxation in our DFT code, with the learned potential PET-MAD choosing the steps, 15 runs (100 to 117 atoms): 56 to 665 s each on 16 vCPUs (AMD EPYC, Intel Xeon).", "r²SCAN+rVV10 single point in our DFT code, with a search for lower electronic states, 18 runs (100 to 117 atoms): 40 to 334 s each on 16 vCPUs (AMD EPYC, Intel Xeon, Intel Xeon 6975P-C, Intel Xeon Platinum 8488C).", "r²SCAN+rVV10 relaxation of a molecule in our DFT code, with the learned potential PET-MAD choosing the steps (33 atoms): 905 s on 16 vCPUs (Intel Xeon).", "r²SCAN+rVV10 single point of a molecule in our DFT code, with a search for lower electronic states (33 atoms): 96 s on 16 vCPUs (AMD EPYC 9R45).", "search for the step's paths with the learned potential PET-MAD and D3(BJ) (117 atoms): 6,112 s on 16 vCPUs (AMD EPYC).", "searches for saddles and their ends with a learned potential, and not DFT, 3 runs (117 atoms): 36 to 322 s each on one shared H100.", "turning groups about their bonds, with no energies: 2 s on 4 vCPUs (AMD EPYC).", "r²SCAN+rVV10 search for saddles and their ends in our DFT code, with the learned potential PET-MAD choosing the steps (117 atoms): 5,427 s on 16 vCPUs (AMD EPYC).", "r²SCAN+rVV10 relaxation of a molecule in our DFT code, with the learned potential PET-MAD choosing the steps, 2 runs (17 atoms): 24 to 54 s each on 8 vCPUs (AMD EPYC, AMD EPYC 9755).", "r²SCAN+rVV10 single point of a molecule in our DFT code, with a search for lower electronic states, 2 runs (17 atoms): 72 to 96 s each on 8 vCPUs (AMD EPYC 9755).", "rev-vdW-DF2 single point in our DFT code, with a search for lower electronic states, 2 runs (100 to 117 atoms): 52 to 60 s each on 16 vCPUs (AMD EPYC).", "RPBE single point in our DFT code, with a search for lower electronic states, 2 runs (100 to 117 atoms): 63 to 88 s each on 16 vCPUs (AMD EPYC, Intel Xeon).", "HSE06-D3(BJ) single point in our DFT code, with a search for lower electronic states, 2 runs (100 to 117 atoms): 18 to 23 s each on one H100.", "ωB97M-V single point in our DFT code, with a search for lower electronic states, 2 runs (100 to 117 atoms): 37 to 40 s each on one H100.", "rev-vdW-DF2 single point of a molecule in our DFT code, with a search for lower electronic states (17 atoms): 37 s on 8 vCPUs (AMD EPYC 9755).", "RPBE single point of a molecule in our DFT code, with a search for lower electronic states (17 atoms): 18 s on 8 vCPUs (AMD EPYC 9755).", "HSE06-D3(BJ) single point of a molecule in our DFT code, with a search for lower electronic states (17 atoms): 58 s on 8 vCPUs (AMD EPYC 9755).", "ωB97M-V single point of a molecule in our DFT code, with a search for lower electronic states (17 atoms): 230 s on 8 vCPUs (AMD EPYC 9755).", "rev-vdW-DF2 single points on 3 structures in our DFT code, with a search for lower electronic states (117 atoms): 166 s on 16 vCPUs (AMD EPYC).", "RPBE single points on 3 structures in our DFT code, with a search for lower electronic states (117 atoms): 160 s on 16 vCPUs (Intel Xeon).", "HSE06-D3(BJ) single points on 3 structures in our DFT code, with a search for lower electronic states (117 atoms): 54 s on one H100.", "ωB97M-V single points on 3 structures in our DFT code, with a search for lower electronic states (117 atoms): 117 s on one H100.", "r²SCAN+rVV10 force constants by finite differences in our DFT code, 4 runs (100 to 117 atoms): 357 to 2,418 s each on 16 vCPUs (AMD EPYC, Intel Xeon).", "r²SCAN+rVV10 force constants by finite differences in our DFT code (17 atoms): 832 s on 8 vCPUs (AMD EPYC 9755)."]}